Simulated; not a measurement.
{"fragment": "SiI3CH2CHCH2", "formula": "SiC3H5I3", "face": "IrSi(011)", "about": "Part of a network of reactions for the thermal atomic layer deposition of IrSi on itself. The slab was cut from the crystal at rev-vdW-DF2's lattice (a = 5.556, b = 3.295, c = 6.265 Å), and is 7.4 Å thick, with its lowest 50% of atoms held and Si outermost. In rev-vdW-DF2 it had the lowest surface energy, by only 1 to 3%, of 38 endings of 9 low-index faces that aren't polar, each in its smallest cell, at chemical potentials midway between those of the film's equilibria with its two neighbouring solids. In rev-vdW-DF2's tests of this slab with Cl, CO and an adatom, a finer k-mesh than the energies' moved an energy of adsorption by up to 0.03 eV (1.6%), and more held layers by 0.07 eV (4.1%), where the percentages are of those energies' mean size.", "method": "Plane-wave PAW DFT. rev-vdW-DF2 made the structures and vibrations, from starts that learned potentials proposed, and r²SCAN+rVV10, optB88-vdW and RPBE are single points on those structures. optB88-vdW is close kin to rev-vdW-DF2, so their agreement shows little, and RPBE has no dispersion, so it binds large fragments too weakly. A star marks what is adsorbed. Each fragment is alone in its cell on a clean face, where a film that grows is crowded and rough. Energies are electronic, with no zero-point energy unless they say so. The slab is Ir48Si48, with its lowest 48 atoms held, in a cell of 1.57 nm² by 27.5 Å, with a dipole correction. Its k-mesh is 2×2 shifted for structures and 2×2 shifted for energies, which are extrapolated from a Gaussian smearing of 0.2 eV. Each energy had a search for lower electronic states. rev-vdW-DF2's also tested for a magnet, and the other methods have spin only where it found one. Free molecules and solids were relaxed in rev-vdW-DF2 too, in cells and meshes of their own, and each method has one cutoff for them and the slab. Atoms count as bonded within 1.22 times the sum of their covalent radii plus 0.1 Å, and hollows of different stacking aren't told apart. Wavenumbers are with the slab held still, so by the reduced mass the stretch of a bond to one of its atoms is too low, by up to about half where that atom is much the lighter.", "search": "The learned potential PET-MAD relaxed 112 starts, which were made by bringing the free molecule down onto the face, so a form that lies behind a barrier isn't among them. It then tried 96 changes to the lowest. Another learned potential relaxed 144 more starts. DFT relaxed 5 of the proposed structures.", "known_errors": ["Against 9 binding energies of H, O and small molecules on Ru, Rh and Ir, derived from measurements, the mean absolute error was 0.33 eV (29% of the mean size) in rev-vdW-DF2, 0.49 (43%) in r²SCAN+rVV10, 0.33 (29%) in optB88-vdW and 0.29 (25%) in RPBE. In rev-vdW-DF2, all of them were too strong. RPBE's error is mostly that of NH₃ and two alkanes, which it binds too weakly or not at all. In rev-vdW-DF2, 7 differences between them of over 0.2 eV (0.61 on average) were 25% off, and 100% had the right sign. So rev-vdW-DF2 missed our pass mark (0.2 eV and 25%, with differences under 50% off and 85% right in sign). Trends between faces are barely tested. No measured case had a halogen, a precursor or a large ligand, or was on Mo or a compound.", "A random 75 early fragments were searched again, about three times as hard and from another seed. In rev-vdW-DF2 that found a state over 0.1 eV lower (3% of a mean formation energy) in 6 of them, by at most 0.8 eV. The larger ones among them had had about 50 to 65 starts on PET-MAD, where later ones have 112."], "adsorption_energy_eV": {"reaction": "SiI3CH2CHCH2(g) → SiI3CH2CHCH2*", "rev-vdW-DF2": -1.6, "r²SCAN+rVV10": -1.96, "optB88-vdW": -1.49, "RPBE": 0.17, "range": "2.13 eV, 163% of their mean size (0.47 eV without RPBE)", "signs": "differ, but only by RPBE's"}, "formation_energy_eV": {"reaction": "3 CH4(g) + SiH4(g) + 3 HI(g) → SiI3CH2CHCH2* + 7 H2(g)", "rev-vdW-DF2": -0.79, "r²SCAN+rVV10": -0.88, "optB88-vdW": -0.78, "RPBE": 1.65, "range": "2.53 eV, 247% of their mean size (0.10 eV without RPBE)", "signs": "differ, but only by RPBE's"}, "desorption": {"about": "Whole, by detailed balance with an ideal gas, assuming that every collision sticks with no barrier, on 15 sites a nm². It may react sooner. The adsorbate's atoms vibrate harmonically on a rigid slab, with imaginary modes and those under 50 cm⁻¹ raised to that, which understates the entropy of what is loosely bound.", "°C": [200, 300, 400], "rev-vdW-DF2_zero_point_change_on_adsorbing_eV": 0.03, "free_energy_of_adsorption_at_10_Pa_eV": {"rev-vdW-DF2": [0.01, 0.34, 0.67], "r²SCAN+rVV10": [-0.35, -0.02, 0.31], "optB88-vdW": [0.12, 0.45, 0.78]}, "log10_rate_constant_per_s": {"rev-vdW-DF2": [3.7, 6.6, 8.5], "r²SCAN+rVV10": [-0.1, 3.4, 5.8], "optB88-vdW": [4.9, 7.5, 9.3], "range": [5.0, 4.1, 3.5]}, "unbound_at_this_structure_or_too_weakly_bound_for_a_rate_in": ["RPBE"]}, "in_rev-vdW-DF2": {"bonded": "C to 1 Ir; C to 1 Si; I to 1 Ir; I to 1 Si", "bonds_to_the_slab_Å": {"C1–Ir(s)": [2.18], "C4–Si(s)": [1.9], "I10–Ir(s)": [2.92], "I11–Si(s)": [3.13]}, "own_bonds_Å": {"C1–C4": 1.53, "C4–C6": 1.53, "C6–Si9": 1.9, "Si9–I10": 2.52, "Si9–I11": 2.5, "Si9–I12": 2.46}, "bader_charge_e": -0.57, "bader_charges_e": {"C1": -0.13, "C4": -0.6, "C6": -0.68, "Si9": 1.84, "I10": -0.26, "I11": -0.4, "I12": -0.46}, "work_function_eV": {"clean": 4.95, "with_it": 4.45}, "d_band_centre_of_the_bonded_atoms_when_clean_eV": -2.14, "largest_move_of_a_slab_atom_Å": 0.2, "wavenumbers_cm-1": "18 22 27 41 48 56 77 86 110 160 194 228 299 337 364 397 465 528 675 717 756 932 934 1019 1049 1069 1149 1182 1284 1379 1396 2904 2918 2939 2955 2999", "poses_and_their_eV_above_it_on_the_structures_mesh": [["C to 1 Ir; C to 1 Si; I to 1 Ir; I to 1 Si", 0.0], ["C to 1 Ir; C to 1 Si; I to 1 Ir", 0.09], ["C to 1 Si; C to 1 Ir; I to 1 Si", 0.09]], "structure_Å": "C1 0.00 0.00 1.40; H2 -0.59 -0.75 1.94; H3 -0.53 0.96 1.42; C4 1.44 0.17 1.87; H5 1.84 -0.80 2.22; C6 1.68 1.28 2.89; H7 1.05 1.15 3.79; H8 1.44 2.27 2.46; Si9 3.47 1.36 3.51; I10 5.03 -0.14 2.22; I11 4.41 3.64 3.08; I12 3.63 0.85 5.91; Ir(s) 0.00 -0.77 -0.64; Si(s) 2.15 0.40 0.12; Ir(s) 4.46 0.74 -0.50; Si(s) 4.62 3.06 0.01"}, "run_times": ["a search for a fragment's poses with the learned potential PET-MAD (108 atoms): 816 s on 16 vCPUs (AMD EPYC).", "relaxations with a learned potential, and not DFT (108 atoms): 19 s on one shared H100.", "rev-vdW-DF2 relaxation of a slab, 6 runs (96 to 108 atoms): 55 to 339 s each on 16 vCPUs (AMD EPYC, Intel Xeon).", "rev-vdW-DF2 single point on a slab, with a search for lower electronic states, 4 runs (96 to 108 atoms): 26 to 378 s each on 16 vCPUs (AMD EPYC, Intel Xeon).", "r²SCAN+rVV10 single point on a slab, with a search for lower electronic states, 2 runs (96 to 108 atoms): 161 to 321 s each on 16 vCPUs (AMD EPYC, Intel Xeon).", "optB88-vdW single point on a slab, with a search for lower electronic states, 2 runs (96 to 108 atoms): 31 to 138 s each on 16 vCPUs (AMD EPYC, Intel Xeon).", "RPBE single point on a slab, with a search for lower electronic states, 2 runs (96 to 108 atoms): 26 to 39 s each on 16 vCPUs (AMD EPYC).", "rev-vdW-DF2 force constants of an adsorbate by finite differences in the DFT code, 2 runs (108 atoms): 837 to 3,590 s each on 16 vCPUs (AMD EPYC, Intel Xeon)."]}